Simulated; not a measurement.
{"formula": "Ca8In2Sn", "space_group": "C2/m", "property": "magnetic ground state among collinear orders", "method": {"name": "r²SCAN", "program": "dft", "known_error": "On metals with no moment on V to Ni or in an f shell in our tests, it told rightly whether a magnet has a net moment or is an antiferromagnet in 4 of 7, gave moments to 7 of 18 that have no magnetic order, and made weak magnets' moments several times too large. Its competing phases and elements may have used any of our builds. Put on one zero, their energies agreed within 0.13 meV per atom in nine of ten, but about one magnetic run in fifty ended in another state."}, "notes": ["The moments are spins alone, and a site's is that within a sphere whose radius is about 0.4 of its atom's shortest bond.", "A label such as Ca1 counts that element's sites, in the structure's order.", "The values with spin–orbit coupling rest on a further run, with no atom moved and the spins started along c. All the others leave it out.", "The polarisation is averaged over about 0.1 eV."], "caution": "Some of these results are doubtful; see the notes after them.", "structure": {"cell": {"a": 18.838, "b": 5.443, "c": 7.688, "beta": 111.59}, "sites": [["Ca", "4i", 0.099, 0, 0.4442], ["Ca", "4i", 0.1656, 0, 0.9477], ["Ca", "4i", 0.3007, 0, 0.7084], ["Ca", "4i", 0.4768, 0, 0.2216], ["In", "4i", 0.3218, 0, 0.312], ["Sn", "2a", 0, 0, 0]], "relaxed_in": "r²SCAN", "starting_structure": "a calculated one from the Alexandria database"}, "values": {"magnetic_order": "ferromagnetic", "kind_of_order_is_decided_in_this_method": false, "net_moment_μB_per_formula_unit": 1.46, "magnetisation_T": 0.046, "site_moments_μB": {"Ca1": 0.09, "Ca2": 0.04, "Ca3": 0.06, "Ca4": 0.07, "Sn": -0.04}, "spin_polarisation_at_fermi_level_percent": 34, "with_spin_orbit": {"net_spin_moment_μB_per_formula_unit": 0.83}, "without_it_on_the_same_k_points": {"net_spin_moment_μB_per_formula_unit": 0.83}, "list_of_orders": [{"order": "parallel spins", "energy_meV_per_magnetic_atom": 0}, {"order": "no moments", "energy_meV_per_magnetic_atom": 5.3}]}, "ground_state": {"method": "r²SCAN", "program": "dft", "energy_above_hull_meV_per_atom": 28}, "notes_on_the_results": {"notes": ["By their coarse meshes of k-points, the list's energies can be several meV off.", "The magnetic order is undecided, since a rougher run with opposed spins, which are slight within the atomic spheres, ended near or below parallel spins and wasn't followed up. The values are for the lowest of the other states. DFT often gives a metal weak moments that the real one lacks, so this one's may not be real.", "No state is clearly lower than this one, of those found from seven collinear starts. The list's distances and energies, per magnetic atom, are from rougher runs with fewer k-points, on the structure relaxed from parallel spins. With the full k-points, and relaxed only where that promised a gain, the best other state lies 5.8 meV per magnetic atom higher. One rougher run, whose opposed spins are slight within the atomic spheres, ended 1.2 meV per magnetic atom above parallel spins, and isn't counted among the other states. So parallel spins may lead by less or not at all. The atoms that count as magnetic here are 3/4 of the Ca and all of the Sn.", "Its states at the Fermi level have no value with spin–orbit coupling, since the ground state and the further runs with it and without it don't all have the same net moment, which may or may not be the coupling's doing."]}}